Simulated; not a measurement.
{"material": "amorphous SiO₂/largely crystalline HfO₂ with an oxide layer of 50% Sc and 50% Zr", "family": "dipole layers between amorphous silica and largely crystalline hafnia", "design": {"dopant": "Sc", "codopant": "Zr", "share": 50}, "added_cations_1e14_per_cm2": {"Sc": 3.63, "Zr": 3.63}, "method": "Learned potentials made this structure. NEP89 quenched the two films, and PET-MAD relaxed them, and then, with every mass set to 25 u, melted the middle of the stack at 5000 K, held it at 3200 K for 4.5 ps, cooled it to 1400 K in 9 ps and then to 100 K, and relaxed it. r²SCAN at 500 eV (PAW, Γ point, dipole correction) then relaxed it for up to 12 steps, towards 0.12 eV/Å. Atoms tagged 0 stayed where the potentials put them, and those tagged 2 moved as one body. The undoped stacks' and crystalline oxides' values were calculated beforehand in the DFT code, with the same PAW files. A threshold shift is the vacuum step of a blank, which is the same stack with a layer of HfO₂, less this stack's.", "check_against_measurements": "This method missed its check: for six elements, differences between mean shifts were 0.32 V off, where 0.25 was allowed and predicting no change gives 0.44. That supports a large change's direction, and not its size. The other quantities are unchecked. Measured with Sc alone, in other stacks: −0.05 V for a whole film of its oxide, with fixed charge taken out (Adachi et al., ECS Transactions 11(4), 157, 2007). No measured shift was compared for Zr.", "limits": "There is no silicon channel, gate metal or fixed charge, and the layer was put at the interface by hand. The potentials have no explicit long-range electrostatics. PET-MAD's energies favour large dipoles more than r²SCAN's do, so it probably exaggerates differences between layers. The slab's free faces can set its gap. The melt's height is fixed by an assumed volume for each oxide, which the added thickness mostly repeats.", "note": "This is one small glass. Its step scatters from glass to glass by 0.6 to 1.2 V, depending on the layer, so only the mean of many is a prediction. A state's shares are as the DFT code divides it among the atoms, and another division would give other shares.", "zero_of_the_shifts": "The blank only adds HfO₂ to HfO₂, which should shift nothing, yet its vacuum step lies 0.26 ± 0.05 V from that of the stack with no layer, for an unknown cause. So the zero of these shifts is unsure by about that much, and those from the blank were mostly more negative than the measured ones. This layer's mean shift is negative from the blank and positive from the stack with no layer, so the calculation doesn't show which way it moves a threshold.", "threshold_shift_of_all_cells_V": {"mean": -0.01, "standard_error": 0.059, "cells": 127, "mean_from_the_stack_with_no_layer": 0.251}, "r2SCAN": {"vacuum_step_hafnia_less_silica_eV": -1.947, "slab_gap_eV": 3.751, "highest_filled_state_shares": {"O": 0.95, "Si": 0.0, "Hf": 0.04, "Zr": 0.01, "Sc": 0.01}, "lowest_empty_state_shares": {"O": 0.39, "Si": 0.0, "Hf": 0.6, "Zr": 0.0, "Sc": 0.0}, "threshold_shift_V": 0.582, "largest_force_left_eV_per_angstrom": 0.082, "dopants": {"Sc": {"effective_coordination_number": 4.5, "oxygen_bond_angstrom": 2.055, "share_of_its_oxygens_on_Si": 0.61, "share_of_its_oxygens_on_Hf": 0.33}, "Zr": {"effective_coordination_number": 5.12, "oxygen_bond_angstrom": 2.069, "share_of_its_oxygens_on_Si": 0.28, "share_of_its_oxygens_on_Hf": 0.67}}, "Si_O_Si_bridges": 43, "oxygens_on_one_Si": 11, "O_O_bonds": 0}, "structure_from_the_learned_potentials": {"cell_angstrom": [10.5, 10.5, 29.0], "elements": "O O O O O Si Si O Si Si Si Si O O O O O O Si O O O Si O Si Si O Si Si O O O O O O Si O O O O Si O O O O Si Si Si O O O Si Si Si O O O O O O O Si O O O Si O O Si Si O O Hf O O O Hf Hf O O O O Hf O O Hf O O Hf O Hf O O O Hf O O O O O Hf Hf O O O O O O O Hf O O O O O O O Hf Hf Hf Hf O O O O O Hf O O Hf Hf O O Hf Hf O O Hf Hf O Hf Hf O O O O O Zr O Sc O O Sc O O O O Sc Zr O Zr O Sc O Zr O", "tags": "0001110111010010110000111011001110100011000101001010110000100111100011111221121121211121112222111222211222222112111211222111222222121121121112211111111111111111111111", "positions_angstrom": [[0.65, 7.372, 8.653], [7.923, 1.244, 8.882], [8.606, 9.774, 5.869], [1.489, 6.119, 11.041], [5.292, 9.404, 12.142], [7.838, 6.746, 10.049], [7.054, 9.508, 6.311], [7.498, 8.265, 13.4], [8.143, 2.817, 9.246], [4.111, 4.387, 12.61], [3.577, 5.791, 7.244], [6.785, 8.6, 12.013], [9.646, 9.429, 8.176], [1.666, 3.479, 5.317], [9.003, 7.86, 10.129], [0.365, 2.667, 7.415], [1.573, 3.702, 9.95], [2.864, 10.419, 11.309], [6.63, 6.561, 7.047], [2.725, 1.775, 6.938], [2.504, 6.864, 6.644], [7.392, 6.573, 8.491], [3.124, 6.811, 14.2], [0.854, 1.449, 11.261], [6.686, 2.984, 11.903], [6.426, 0.661, 8.619], [5.464, 0.467, 9.885], [0.426, 2.956, 10.803], [10.016, 9.482, 6.608], [9.395, 3.806, 5.544], [9.552, 2.962, 10.001], [6.63, 7.39, 10.968], [7.445, 9.962, 11.356], [0.58, 0.2, 6.425], [5.94, 1.563, 12.211], [1.262, 1.297, 7.428], [8.175, 3.65, 7.857], [7.003, 2.709, 5.618], [6.914, 3.131, 10.276], [3.7, 4.849, 11.108], [0.353, 3.848, 6.268], [1.536, 0.612, 8.857], [5.041, 6.431, 7.335], [1.844, 0.391, 14.214], [3.737, 4.37, 6.498], [4.663, 9.26, 15.602], [5.783, 1.675, 5.927], [3.136, 2.977, 5.933], [0.313, 3.663, 12.257], [4.432, 2.27, 5.2], [4.13, 8.111, 14.515], [7.929, 3.869, 6.27], [2.421, 5.069, 10.169], [1.554, 0.176, 10.444], [6.676, 9.743, 7.884], [6.801, 7.912, 6.142], [5.627, 1.62, 7.561], [6.175, 0.134, 5.485], [8.978, 3.513, 19.011], [0.434, 5.36, 6.885], [0.163, 8.031, 6.192], [10.236, 8.516, 9.372], [0.602, 9.352, 10.453], [3.157, 3.219, 13.159], [4.147, 5.662, 13.647], [0.928, 6.899, 7.098], [2.892, 5.455, 8.675], [7.207, 5.324, 6.16], [5.989, 0.218, 11.376], [1.25, 6.786, 12.497], [1.608, 5.922, 13.902], [4.581, 0.031, 14.658], [7.014, 2.599, 18.497], [1.52, 0.177, 21.787], [10.264, 8.282, 23.797], [6.71, 6.62, 20.131], [8.18, 5.021, 16.094], [3.268, 1.593, 22.271], [8.062, 3.128, 12.686], [10.238, 6.137, 19.998], [6.769, 0.223, 23.742], [3.363, 9.317, 19.608], [10.266, 6.842, 22.274], [6.676, 3.994, 20.004], [5.102, 1.486, 18.191], [10.259, 7.607, 17.366], [5.016, 7.956, 21.984], [6.456, 9.27, 19.209], [1.471, 10.433, 19.671], [1.909, 1.171, 17.938], [5.017, 9.43, 23.372], [8.528, 5.428, 21.788], [3.267, 0.224, 23.744], [8.514, 7.954, 21.986], [3.356, 2.615, 18.298], [3.284, 1.365, 20.136], [2.469, 7.829, 12.895], [6.763, 8.282, 23.8], [5.016, 2.708, 21.98], [6.768, 5.472, 23.743], [5.017, 4.179, 23.371], [1.6, 5.271, 19.637], [3.222, 3.695, 16.484], [10.27, 5.473, 23.747], [3.267, 5.474, 23.745], [3.268, 8.284, 23.798], [8.528, 0.176, 21.788], [1.519, 5.426, 21.788], [10.269, 0.222, 23.745], [3.063, 7.919, 18.225], [6.328, 5.381, 15.47], [8.517, 2.705, 21.985], [3.227, 6.601, 20.063], [1.23, 9.004, 18.002], [8.741, 8.431, 18.443], [1.516, 7.955, 21.987], [1.6, 6.498, 18.021], [10.288, 2.149, 18.078], [3.265, 6.844, 22.273], [6.764, 6.843, 22.274], [1.517, 9.429, 23.373], [6.75, 1.212, 20.202], [7.64, 5.784, 17.943], [0.731, 3.307, 15.09], [5.022, 0.18, 21.787], [10.269, 3.032, 23.795], [8.517, 9.428, 23.373], [6.765, 3.034, 23.796], [1.52, 2.705, 21.984], [1.519, 4.178, 23.372], [8.427, 10.091, 19.708], [3.269, 3.033, 23.797], [1.184, 3.805, 18.156], [5.105, 5.302, 19.666], [6.766, 1.595, 22.272], [10.28, 9.51, 20.131], [0.168, 1.541, 19.962], [8.52, 4.178, 23.372], [5.007, 0.138, 19.703], [5.261, 4.026, 17.976], [8.374, 5.232, 19.741], [10.268, 1.592, 22.271], [5.018, 5.429, 21.786], [3.328, 4.084, 19.696], [10.255, 7.296, 12.657], [3.48, 9.246, 16.749], [8.861, 5.638, 14.231], [1.424, 4.755, 16.087], [8.463, 1.034, 18.378], [1.3, 10.342, 16.151], [4.856, 6.668, 17.945], [5.676, 4.079, 12.481], [1.488, 2.299, 13.551], [6.016, 8.808, 16.352], [10.163, 5.63, 16.657], [8.373, 5.442, 10.787], [7.828, 3.192, 16.731], [3.35, 9.832, 13.178], [9.116, 7.643, 14.33], [8.355, 7.373, 16.202], [4.686, 5.173, 16.38], [2.996, 6.331, 15.838], [9.098, 4.726, 12.452], [10.318, 0.938, 16.514], [6.903, 7.77, 17.789], [0.135, 8.485, 15.599]]}, "structure_after_r2SCAN": {"cell_angstrom": [10.5, 10.5, 29.0], "elements": "O O O O O Si Si O Si Si Si Si O O O O O O Si O O O Si O Si Si O Si Si O O O O O O Si O O O O Si O O O O Si Si Si O O O Si Si Si O O O O O O O Si O O O Si O O Si Si O O Hf O O O Hf Hf O O O O Hf O O Hf O O Hf O Hf O O O Hf O O O O O Hf Hf O O O O O O O Hf O O O O O O O Hf Hf Hf Hf O O O O O Hf O O Hf Hf O O Hf Hf O O Hf Hf O Hf Hf O O O O O Zr O Sc O O Sc O O O O Sc Zr O Zr O Sc O Zr O", "tags": "0001110111010010110000111011001110100011000101001010110000100111100011111221121121211121112222111222211222222112111211222111222222121121121112211111111111111111111111", "positions_angstrom": [[0.65, 7.372, 8.653], [7.923, 1.244, 8.882], [8.606, 9.774, 5.869], [1.47, 6.038, 10.986], [5.295, 9.374, 12.067], [7.845, 6.719, 10.033], [7.054, 9.508, 6.311], [7.467, 8.252, 13.359], [8.156, 2.815, 9.242], [4.096, 4.267, 12.593], [3.577, 5.791, 7.244], [6.776, 8.559, 11.96], [9.646, 9.429, 8.176], [1.666, 3.479, 5.317], [8.995, 7.846, 10.126], [0.365, 2.667, 7.415], [1.639, 3.614, 9.925], [2.888, 10.383, 11.227], [6.63, 6.561, 7.047], [2.725, 1.775, 6.938], [2.504, 6.864, 6.644], [7.392, 6.573, 8.491], [3.114, 6.756, 14.13], [0.847, 1.403, 11.261], [6.733, 2.952, 11.914], [6.426, 0.661, 8.619], [5.462, 0.498, 9.884], [0.458, 2.913, 10.769], [10.016, 9.482, 6.608], [9.395, 3.806, 5.544], [9.583, 2.94, 9.974], [6.622, 7.318, 10.956], [7.454, 9.9, 11.277], [0.58, 0.2, 6.425], [6.048, 1.505, 12.23], [1.262, 1.297, 7.428], [8.175, 3.65, 7.857], [7.003, 2.709, 5.618], [6.941, 3.12, 10.29], [3.702, 4.827, 11.124], [0.353, 3.848, 6.268], [1.536, 0.612, 8.857], [5.041, 6.431, 7.335], [1.82, 0.298, 14.087], [3.737, 4.37, 6.498], [4.645, 9.191, 15.462], [5.783, 1.675, 5.927], [3.136, 2.977, 5.933], [0.35, 3.635, 12.211], [4.432, 2.27, 5.2], [4.202, 8.01, 14.364], [7.929, 3.869, 6.27], [2.44, 5.009, 10.149], [1.548, 0.146, 10.422], [6.676, 9.743, 7.884], [6.801, 7.912, 6.142], [5.627, 1.62, 7.561], [6.175, 0.134, 5.485], [8.937, 3.446, 18.741], [0.434, 5.36, 6.885], [0.163, 8.031, 6.192], [10.224, 8.504, 9.367], [0.585, 9.336, 10.455], [3.143, 3.078, 13.078], [4.098, 5.495, 13.712], [0.928, 6.899, 7.098], [2.892, 5.455, 8.675], [7.207, 5.324, 6.16], [6.022, 0.193, 11.35], [1.229, 6.689, 12.443], [1.595, 5.82, 13.835], [4.568, -0.03, 14.532], [6.952, 2.51, 18.264], [1.476, 0.105, 21.577], [10.221, 8.21, 23.587], [6.67, 6.539, 19.926], [8.136, 4.919, 15.939], [3.224, 1.521, 22.06], [8.101, 3.148, 12.694], [10.195, 6.06, 19.782], [6.725, 0.152, 23.532], [3.354, 9.248, 19.359], [10.222, 6.77, 22.064], [6.641, 3.906, 19.79], [5.044, 1.403, 17.974], [10.208, 7.512, 17.276], [4.972, 7.884, 21.773], [6.426, 9.205, 19.071], [1.442, 10.358, 19.467], [1.867, 1.084, 17.73], [4.973, 9.358, 23.162], [8.484, 5.356, 21.578], [3.223, 0.152, 23.533], [8.47, 7.882, 21.776], [3.302, 2.55, 18.079], [3.236, 1.301, 19.93], [2.446, 7.739, 12.84], [6.719, 8.21, 23.59], [4.973, 2.636, 21.77], [6.724, 5.401, 23.532], [4.973, 4.107, 23.161], [1.566, 5.18, 19.448], [3.16, 3.666, 16.295], [10.226, 5.401, 23.537], [3.223, 5.402, 23.535], [3.224, 8.212, 23.588], [8.484, 0.104, 21.578], [1.475, 5.354, 21.578], [10.225, 0.15, 23.535], [3.02, 7.809, 18.01], [6.327, 5.412, 15.326], [8.474, 2.633, 21.775], [3.178, 6.528, 19.861], [1.194, 8.896, 17.864], [8.694, 8.331, 18.35], [1.472, 7.883, 21.777], [1.549, 6.389, 17.844], [10.24, 2.055, 17.838], [3.222, 6.772, 22.062], [6.721, 6.772, 22.064], [1.474, 9.357, 23.163], [6.706, 1.16, 19.992], [7.582, 5.696, 17.766], [0.651, 3.24, 15.025], [4.978, 0.109, 21.577], [10.225, 2.96, 23.585], [8.474, 9.356, 23.162], [6.722, 2.962, 23.586], [1.476, 2.633, 21.773], [1.476, 4.106, 23.162], [8.395, 10.04, 19.514], [3.226, 2.961, 23.587], [1.162, 3.709, 17.994], [5.074, 5.211, 19.448], [6.722, 1.523, 22.062], [10.249, 9.458, 19.947], [0.107, 1.467, 19.745], [8.477, 4.106, 23.162], [4.968, 0.067, 19.496], [5.225, 3.949, 17.751], [8.338, 5.131, 19.532], [10.225, 1.52, 22.061], [4.974, 5.357, 21.576], [3.309, 4.012, 19.488], [10.229, 7.176, 12.575], [3.388, 9.151, 16.524], [8.854, 5.609, 14.141], [1.362, 4.729, 15.955], [8.415, 0.958, 18.158], [1.278, 10.2, 15.999], [4.828, 6.584, 17.762], [5.666, 3.996, 12.489], [1.436, 2.21, 13.49], [5.959, 8.785, 16.285], [10.084, 5.543, 16.558], [8.398, 5.394, 10.707], [7.74, 3.085, 16.492], [3.338, 9.766, 13.074], [9.096, 7.61, 14.252], [8.334, 7.359, 16.102], [4.658, 5.117, 16.156], [2.957, 6.367, 15.772], [9.15, 4.732, 12.373], [10.272, 0.788, 16.324], [6.862, 7.689, 17.67], [0.163, 8.35, 15.486]]}, "run_times": ["melt and quench of 2 cells with the learned potential PET-MAD, 64 runs (166 atoms): 2,042 to 5,586 s each on 4 vCPUs (AMD EPYC, Intel Xeon).", "r²SCAN relaxation, 128 runs (166 atoms): 121 to 901 s each on 16 vCPUs (AMD EPYC, Intel Xeon).", "HSE06 single point, 4 runs (166 atoms): 577 to 1,641 s each on 16 vCPUs (AMD EPYC, Intel Xeon)."]}